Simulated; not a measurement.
{"formula": "Nb3OBr7", "space_group": "P3m1", "property": "relaxed structure and formation energy", "method": {"name": "r²SCAN+rVV10", "program": "dft", "known_error": "On layered crystals in our tests, it missed measured formation enthalpies by 0.08 eV per atom and volumes by 1.9% on average. Its competing phases and elements may have used any of our builds. Put on one zero, their energies agreed within 0.13 meV per atom in nine of ten, but about one magnetic run in fifty ended in another state."}, "notes": ["A learned potential took the relaxation's first steps, and DFT finished it. No distortion of lower symmetry was looked for, except any that an order of spins or orbitals brings, so the crystal may be unstable against one.", "The hull is built from a list of measured and predicted phases of these elements, in the same method. Most of those were relaxed by a learned potential and then loosely by DFT, which in a few left the potential's cell as it was.", "In our tests the cohesive energies of 22 transition metals missed by 0.4 eV per atom on average, and a compound carries its elements' errors in proportion.", "A label such as Br1 counts that element's sites, in the structure's order.", "The formation energy is relative to bcc Nb, O₂ molecules and solid Br₂.", "Our list of phases has no other structure of this formula, so none was compared."], "caution": "Some of these results are doubtful; see the notes after them.", "values": {"formation_energy_eV_per_atom": -1.284, "energy_above_hull_meV_per_atom": 75, "cohesive_energy_eV_per_atom": 4.33, "band_gap_eV": 0.87, "gap_is_direct": false, "least_direct_gap_eV": 0.89, "density_g_per_cm3": 5.31, "volume_Å3_per_atom": 24.26, "magnetic_order": "none", "dimensions_of_bonding": 2, "is_polar": true, "nearest_neighbours_Å": {"Nb–O": 2.07, "Nb–Br": 2.54}, "neighbours": {"Nb": "1 O at 2.07 Å, 5 Br (2 at 2.54, 2 at 2.73 and 1 at 2.81 Å) and 2 Nb at 2.74 Å [NbOBr₅ octahedron, uneven bonds, angles 78 to 106°]", "O": "3 Nb at 2.07 Å", "Br1": "3 Nb at 2.81 Å", "Br2": "2 Nb at 2.73 Å (103° apart)", "Br3": "2 Nb at 2.54 Å (65° apart)"}, "lowest_mixture_of_other_formulas": [{"formula": "Nb3Br8", "space_group": "R-3m", "share_of_atoms": 0.75, "formation_energy_eV_per_atom": -1.123, "structure_is_from": "the Materials Project"}, {"formula": "NbOBr2", "space_group": "C2", "share_of_atoms": 0.182, "formation_energy_eV_per_atom": -1.778, "structure_is_from": "the Materials Project"}, {"formula": "NbO2", "space_group": "I4_1/a", "share_of_atoms": 0.068, "formation_energy_eV_per_atom": -2.839, "structure_is_from": "the Materials Project"}], "energy_above_that_mixture_meV_per_atom": 75}, "structure": {"cell": {"a": 7.012, "c": 6.268}, "sites": [["Nb", "3d", 0.1301, 0.8699, 0], ["O", "1a", 0, 0, 0.2131], ["Br", "1b", "1/3", "2/3", 0.7851], ["Br", "3d", 0.5031, 0.4969, 0.2366], ["Br", "3d", 0.8299, 0.1701, 0.726]], "relaxed_in": "r²SCAN+rVV10", "before_relaxation": {"source": "a calculated one from the Open Quantum Materials Database", "space_group": "P3m1", "cell": {"a": 7.087, "c": 6.659}, "sites": [["Nb", "3d", 0.1307, 0.8693, 0], ["O", "1a", 0, 0, 0.2012], ["Br", "1b", "1/3", "2/3", 0.7988], ["Br", "3d", 0.5026, 0.4974, 0.2238], ["Br", "3d", 0.8304, 0.1696, 0.7394]]}}, "notes_on_the_results": {"notes": ["Through its 1 O and 5 Br, Nb shares edges with 4 Nb.", "The strongest bonds, judged by their lengths, form layers, and the shortest contact between those is Br–Br at 3.65 Å.", "No lower state came from starting with parallel or opposed spins.", "The band gap is indirect, from a point near k = (0.29, 0, 0.12) to Γ. The least direct gap lies at Γ. Here k is in the reciprocal axes of the conventional cell.", "At its size, the gap in r²SCAN+rVV10 is typically 20 to 40% too narrow, by our tests, and can be under half the real one."]}, "run_times": {"relaxation_and_ground_state": ["The learned potential PET-MAD, first guess at the structure, which DFT may not use (11 atoms): 10 s on 4 vCPUs (Intel Xeon).", "r²SCAN+rVV10 single point, 4 runs (11 atoms): from 7 s (48 k-points, light settings) to 17 s (48 k-points, spin-polarised, light settings) on 4 vCPUs (Intel Xeon), summing to 51 s.", "r²SCAN+rVV10 relaxation, 2 runs (11 atoms): 10 s (80 k-points, 8 steps) and 14 s (162 k-points, 2 steps) on 16 vCPUs (Intel Xeon).", "r²SCAN+rVV10 single point with band energies (11 atoms, 5×5×5 k-mesh, bands at 75 k-points): 12 s on 16 vCPUs (Intel Xeon).", "r²SCAN+rVV10 single point with band energies (11 atoms, 5×5×5 k-mesh, bands at 14 k-points): 10 s on 4 vCPUs (Intel Xeon).", "Together these used 14 vCPU-minutes."]}}